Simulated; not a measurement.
{"formula": "Sr3Pd2Ga2", "space_group": "Pbcm", "property": "electric field gradients and quadrupole couplings", "method": {"name": "r²SCAN", "program": "our DFT code", "known_error": "In our tests on 74 crystals, 83 quadrupole couplings of various elements lay typically 10% from the measured ones, and within 25% four times in five, though small ones can be far off."}, "notes": ["The gradients are for atoms at rest. Vzz is the tensor's principal value of largest size. A coupling is the size of eQVzz/h, for the isotope's tabulated quadrupole moment Q (Stone, IAEA, INDC(NDS)-0833, 2021). A site's number counts its element's sites in the structure's order.", "The gradient at Pd is what is left of large parts that cancel. In our repeats of gradients over 0.3 × 10²¹ V/m² that passed our other checks, our DFT code's and VASP's sizes differed by over a quarter at 3 of 36 sites of Pd and 12 of 55 of Pt."], "caution": "Some of these results are doubtful; see the notes after them.", "structure": {"cell": {"a": 6.096, "b": 8.301, "c": 14.208}, "sites": [["Sr", "4d", 0.143, 0.2376, 0.25], ["Sr", "8e", 0.3588, 0.6077, 0.5987], ["Pd", "8e", 0.1268, 0.5288, 0.0902], ["Ga", "4c", 0.1155, 0.25, 0], ["Ga", "4d", 0.3329, 0.5878, 0.25]], "relaxed_in": "r²SCAN", "starting_structure": "a calculated one from the Alexandria database"}, "values": {"sites": {"Sr1": {"Vzz_1e21_V_per_m2": 5.05, "asymmetry": 0.64, "isotope": "87Sr", "quadrupole_coupling_size_MHz": 37.3, "highest_NQR_line_MHz": 6.0}, "Sr2": {"Vzz_1e21_V_per_m2": -6.77, "asymmetry": 0.99, "isotope": "87Sr", "quadrupole_coupling_size_MHz": 49.9, "highest_NQR_line_MHz": 7.63}, "Pd": {"Vzz_1e21_V_per_m2": 10.9, "asymmetry": 0.75, "isotope": "105Pd", "quadrupole_coupling_size_MHz": 174, "highest_NQR_line_MHz": 48.1}, "Ga1": {"Vzz_1e21_V_per_m2": -3.46, "asymmetry": 0.16, "Vzz_axis": "at 23° to its shortest bond (to Pd)", "isotope": "69Ga", "quadrupole_coupling_size_MHz": 14.3, "highest_NQR_line_MHz": 7.18}, "Ga2": {"Vzz_1e21_V_per_m2": 6.96, "asymmetry": 0.38, "Vzz_axis": "at 85° to its shortest bond (to Pd)", "isotope": "69Ga", "quadrupole_coupling_size_MHz": 28.8, "highest_NQR_line_MHz": 14.7}}}, "ground_state": {"method": "r²SCAN", "program": "our DFT code", "energy_above_hull_meV_per_atom": 4, "magnetic_order": "none"}, "notes_on_the_results": {"notes": ["By Löwdin's projections, Ga1's p orbital along the axis of Vzz holds 0.78 electrons, and the two across it 0.78 each on average; Ga2's p orbital along the axis of Vzz holds 0.73 electrons, and the two across it 0.86 each on average. These counts move charge from anions to cations, so they compare only between sites with like neighbours, and to about 0.03 electron. In our tests an imbalance of under 0.2 electron followed the gradient poorly.", "At Sr1, Sr2 and Pd, a coarser mesh of k-points may change the gradient by up to a quarter, or by 0.04 × 10²¹ V/m² where it is small.", "Where the asymmetry is near 1, Vzz's sign and axis say little."]}, "run_times": {"this_property": ["Our DFT code, r²SCAN single point with electric field gradients, 2 runs (28 atoms): 16 s (140 k-points) and 54 s (105 k-points) on 16 vCPUs.", "Our DFT code, r²SCAN single point (28 atoms, 120 k-points): 61 s on 16 vCPUs (Intel Xeon).", "Together these used 35 vCPU-minutes."]}}